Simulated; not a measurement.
{"formula": "C12H17ClN4O", "space_group": "P-1", "property": "refractive index and optical absorption", "method": {"name": "r²SCAN+rVV10 by independent particles, moved to HSE06's gap, without excitons, local fields, phonons or spin–orbit coupling", "program": "dft", "known_error": "In our tests on three crystals of molecules or rare-gas atoms the refractive index was 6 to 9% too high, partly because their relaxed cells are denser than the measured ones."}, "notes": ["Local fields, which are strong in a molecule or a molecular ion, would lower the index most along its bonds, and can halve the birefringence, though they hardly changed a carbonate's.", "The onsets rest on HSE06's gap, which is too narrow in such crystals, and leave out excitons, which lower a real edge and so take back much of that error, or reverse it. In our two tests, that gap lay 0.3 and 0.4 eV above the measured edge of absorption.", "Coordinates of k are in the reciprocal axes of the conventional cell.", "The remaining notes are on the crystal's structure and ground state.", "In a crystal of molecules, the gap in r²SCAN+rVV10 was typically 35 to 45% narrower than by G₀W₀ in our tests."], "values": {"refractive_index_at_long_wavelengths": 1.75, "electronic_permittivity": 3.06, "refractive_index_at_589_nm": 1.8, "refractive_index_at_589_nm_by_polarisation": {"at 11° from c": 1.59, "at 35° from a": 1.81, "at 39° from b": 1.97}, "birefringence_at_long_wavelengths": 0.317, "birefringence_at_589_nm": 0.381, "abbe_number": 20, "onset_of_direct_absorption_at_1_per_μm_eV": 4.06, "onset_above_band_gap_eV": 0.04, "onset_of_direct_absorption_at_10_per_μm_eV": 4.07, "direct_absorption_at_589_nm_per_μm": 0, "efficiency_of_an_ideal_solar_cell_0.5_μm_thick_by_direct_absorption_percent": 0.0}, "structure": {"cell": {"a": 8.337, "b": 8.534, "c": 8.738, "alpha": 83.89, "beta": 84.55, "gamma": 91.01}, "sites": [["C", "2i", 0.0279, 0.2511, 0.0953], ["C", "2i", 0.085, 0.6321, 0.2927], ["C", "2i", 0.0809, 0.8111, 0.2872], ["C", "2i", 0.0962, 0.9838, 0.8057], ["C", "2i", 0.1487, 0.8669, 0.4295], ["C", "2i", 0.2156, 0.212, 0.6363], ["C", "2i", 0.2587, 0.5793, 0.2993], ["C", "2i", 0.2427, 0.7506, 0.855], ["C", "2i", 0.2513, 0.9164, 0.829], ["C", "2i", 0.3215, 0.8135, 0.4375], ["C", "2i", 0.3324, 0.6353, 0.4379], ["C", "2i", 0.3942, 1.0005, 0.8571], ["H", "2i", 0.0112, 0.5769, 0.3953], ["H", "2i", 0.0342, 0.5926, 0.1925], ["H", "2i", 0.0733, 0.8179, 0.5342], ["H", "2i", 0.157, 0.8628, 0.1849], ["H", "2i", 0.1474, 0.4447, 0.9819], ["H", "2i", 0.1436, 0.9952, 0.4226], ["H", "2i", 0.1723, 0.2639, 0.5288], ["H", "2i", 0.2558, 0.269, -0.0067], ["H", "2i", 0.2619, 0.4509, 0.3026], ["H", "2i", 0.269, 0.5772, 0.5455], ["H", "2i", 0.2673, 0.305, 0.6947], ["H", "2i", 0.3102, 0.1307, 0.6076], ["H", "2i", 0.3313, 0.6276, 0.1929], ["H", "2i", 0.3708, 0.8522, 0.5393], ["H", "2i", 0.3952, 0.8699, 0.3358], ["H", "2i", 0.4583, 0.6014, 0.4368], ["H", "2i", 0.5029, 0.9293, 0.8595], ["O", "2i", 0.4017, 0.1388, 0.8858], ["N", "2i", 0.0399, 0.0997, 0.1463], ["N", "2i", 0.0819, 0.1281, 0.7307], ["N", "2i", 0.1106, 0.6648, 0.8888], ["N", "2i", 0.1594, 0.3317, 0.0296], ["Cl", "2i", 0.4193, 0.6434, 0.8457]], "relaxed_in": "r²SCAN+rVV10", "starting_structure": "a measured one from the Crystallography Open Database"}, "ground_state": {"method": "r²SCAN+rVV10", "program": "dft", "energy_above_hull_meV_per_atom": 189, "magnetic_order": "none"}, "notes_on_the_results": {"notes": ["Every transition is moved up by 0.87 eV, which makes the least direct gap 4.06 eV, as in HSE06. The band gap in HSE06 is 4.03 eV, and without phonons nothing is absorbed between the two.", "The transition across r²SCAN+rVV10's least direct gap, at the zone-boundary point k = (0.5, 0, 0), is weak: its Kane energy 2|p|²/m is 0.69 eV, as a mean over polarisations. The first transition at that point whose mean Kane energy is 1 eV or more lies 1.02 eV higher. But absorption is strong just above that gap, so the transition across the least direct gap doesn't describe the edge.", "Some polarisation reaches 1 per μm at 4.06 eV, and at 5.25 eV all of them do, a spread of 1.19 eV. The first polarisation lies at 28° from a and the last at 23° from c, 65° apart.", "Up to 11 eV, the mean ε₂, smoothed by 0.1 eV, has 5 peaks, of which the lowest in energy and the most prominent are 3.6 at 4.5 eV, 2.3 at 5.3 eV, 1.3 at 6.1 eV and 1.6 at 7.0 eV."]}, "run_times": {"this_property": ["HSE06 single point with band energies (70 atoms, 12 k-points, bands at 6 k-points): 50 s on 32 vCPUs (Intel Xeon).", "r²SCAN+rVV10 single point with independent-particle optics (70 atoms, 36 k-points, 255 bands, k·p interpolation between the k-points): 64 s on 16 vCPUs (Intel Xeon).", "r²SCAN+rVV10 single point with independent-particle optics (70 atoms, 36 k-points, 1 k-point for the optics, 95 empty bands): 44 s on 16 vCPUs (Intel Xeon).", "Together these used 55 vCPU-minutes."]}}